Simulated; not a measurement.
{"formula": "LiBiP2O7", "space_group": "P2_1", "property": "relaxed structure and formation energy", "method": {"name": "r²SCAN", "program": "dft", "known_error": "On oxides and halides in our tests, it missed measured formation enthalpies by 0.07 eV per atom and volumes by 1% on average. Its competing phases and elements may have used any of our builds. Put on one zero, their energies agreed within 0.13 meV per atom in nine of ten, but about one magnetic run in fifty ended in another state."}, "notes": ["The values with spin–orbit coupling rest on a further run, with no atom moved. All the others leave it out. In our tests on four compounds of Pb, formation energies lay 0.12 eV per atom below measured enthalpies on average without the coupling, and 0.03 below with it.", "The hull is built from a list of measured and predicted phases of these elements, in the same method. Most of those were relaxed by a learned potential and then loosely by DFT, which in a few left the potential's cell as it was.", "Without spin–orbit coupling, which lowers free atoms of Tl, Pb, Bi and Po, the cohesive energy is too high.", "A label such as P1 counts that element's sites, in the structure's order.", "The formation energy is relative to bcc Li, rhombohedral Bi, black P (measured enthalpies usually start from red P or else from white P, which lies higher) and O₂ molecules.", "With spin–orbit coupling a gap in r²SCAN is usually too narrow, so it needn't be nearer the real one than the gap without."], "caution": "Some of these results are doubtful; see the notes after them.", "values": {"formation_energy_eV_per_atom": -2.234, "energy_above_hull_meV_per_atom": 24, "cohesive_energy_eV_per_atom": 5.01, "band_gap_eV": 4.93, "gap_is_direct": false, "least_direct_gap_eV": 5.01, "density_g_per_cm3": 4.43, "volume_Å3_per_atom": 13.28, "magnetic_order": "none", "formation_energy_with_spin_orbit_eV_per_atom": -2.183, "band_gap_with_spin_orbit_eV": 3.96, "least_direct_gap_with_spin_orbit_eV": 4.03, "dimensions_of_bonding": 3, "is_polar": true, "nearest_neighbours_Å": {"P–O": 1.51, "Li–O": 1.91, "Bi–O": 2.25}, "neighbours": {"Li": "4 O at 1.91 to 2.03 Å [LiO₄, with angles of 93 to 147°]", "Bi": "7 O (6 at 2.25 to 2.48 and 1 at 2.87 Å)", "P1 and P2": "4 O at 1.51 to 1.63 Å", "O1": "1 P at 1.51 Å and 1 Bi at 2.38 Å (P–O–Bi 109°)", "O2, O3, O4 and O6": "1 P at 1.51 to 1.54 Å, 1 Li at 1.91 to 2.03 Å and 1 Bi at 2.26 to 2.48 Å", "O5": "1 P at 1.54 Å and 2 Bi at 2.25 and 2.87 Å", "O7": "2 P at 1.61 and 1.63 Å (134° apart)"}, "shortest_distances_of_other_pairs_Å": {"Li–Bi": 3.19, "Bi–P": 3.2}, "lowest_mixture_of_other_formulas": [{"formula": "BiPO4", "space_group": "P2_1/c", "share_of_atoms": 0.545, "formation_energy_eV_per_atom": -2.089, "structure_is_from": "the Materials Project"}, {"formula": "LiPO3", "space_group": "P2/c", "share_of_atoms": 0.455, "formation_energy_eV_per_atom": -2.458}], "energy_above_that_mixture_meV_per_atom": 23}, "structure": {"cell": {"a": 4.757, "b": 8.958, "c": 7.346, "beta": 111.1}, "sites": [["Li", "2a", 0.1932, 0, 0.1515], ["Bi", "2a", 0.2376, 0.3482, 0.2507], ["P", "2a", 0.1323, 0.0591, 0.5639], ["P", "2a", 0.4242, 0.673, 0.063], ["O", "2a", 0.1769, 0.5641, 0.4221], ["O", "2a", 0.1434, 0.1005, 0.3678], ["O", "2a", 0.2373, 0.5293, 0.036], ["O", "2a", 0.2321, 0.8124, 0.0362], ["O", "2a", 0.2684, 0.9042, 0.6342], ["O", "2a", 0.3904, 0.1686, 0.0684], ["O", "2a", 0.3456, 0.1812, 0.7145]], "relaxed_in": "r²SCAN", "before_relaxation": {"source": "a calculated one from the Materials Project", "space_group": "P2_1", "cell": {"a": 5.038, "b": 9.076, "c": 7.455, "beta": 107.31}, "sites": [["Li", "2a", 0.2002, 0, 0.1512], ["Bi", "2a", 0.1971, 0.346, 0.2294], ["P", "2a", 0.2145, 0.0495, 0.5775], ["P", "2a", 0.4122, 0.6699, 0.0606], ["O", "2a", 0.0671, 0.5416, 0.385], ["O", "2a", 0.1968, 0.1058, 0.3814], ["O", "2a", 0.2233, 0.5312, 0.0223], ["O", "2a", 0.2428, 0.8124, 0.036], ["O", "2a", 0.3612, 0.8983, 0.619], ["O", "2a", 0.3845, 0.1653, 0.0569], ["O", "2a", 0.4077, 0.1705, 0.719]]}}, "notes_on_the_results": {"notes": ["DFT reaches this structure both by itself and after a learned potential has taken the relaxation's first steps. No distortion of lower symmetry was looked for, except any that an order of spins or orbitals brings, so the crystal may be unstable against one.", "The crystal's relaxation moved far from the starting structure.", "Through its 4 O, Li shares edges with 2 Bi, and corners with 4 P. Through its 7 O, Bi shares edges with 2 Li and 1 P, and corners with 2 Bi and 5 P. Through its 4 O, P1 shares an edge with 1 Bi, and corners with 1 Li, 2 Bi and 1 P (P–O–P 134°). Through its 4 O, P2 shares corners with 3 Li, 3 Bi and 1 P (P–O–P 134°).", "The crystal lies 24 meV per atom above another structure of this formula, one from the Materials Project in space group P2_1/c. That structure has a formation energy of −2.258 eV per atom and 11.9 Å³ per atom, and is listed with 44 atoms in its primitive cell. On its own mesh of k-points, that structure's gap is 4.8 eV in r²SCAN.", "No moments survive from a start with parallel spins.", "The band gap is indirect, from a point near k = (0.02, 0, −0.35) to a point near k = (0.27, 0, −0.05). The least direct gap lies at a point near k = (0.28, 0, −0.05). Here k is in the reciprocal axes of the conventional cell.", "Without spin–orbit coupling, a wide gap in r²SCAN of an oxide of Bi is typically within about 10% of the measured edge of absorption."]}, "run_times": {"relaxation_and_ground_state": ["The learned potential PET-MAD, first guess at the structure, which DFT may not use (22 atoms): 24 s on 4 vCPUs (AMD EPYC).", "r²SCAN single point, 3 runs (22 atoms): from 18 s (24 k-points) to 50 s (36 k-points, spin-polarised) on 4 vCPUs (Intel Xeon), summing to 1.8 min.", "r²SCAN single point (22 atoms, 144 k-points): 33 s on 16 vCPUs (Intel Xeon).", "r²SCAN relaxation, 3 runs (22 atoms): from 8 s (24 k-points, 2 steps) to 22 s (20 k-points, 13 steps) on 16 vCPUs (Intel Xeon), summing to 51 s.", "r²SCAN single point with band energies, 3 runs (22 atoms, 36 k-points): from 6 s (bands at 26 k-points) to 22 s (bands at 87 k-points) on 16 vCPUs, summing to 34 s.", "r²SCAN+SOC single point with band energies, 2 runs (22 atoms, 24 k-points): 26 s (bands at 15 k-points) and 36 s (with a search for the band edges over many further k-points) on 16 vCPUs (Intel Xeon).", "Together these used 57 vCPU-minutes."]}}